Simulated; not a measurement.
{"material": "amorphous Bi₁₆Nb₁₅Te₆₉ oxide", "nominal_atomic_percent": {"Bi": 5.34, "Nb": 5.01, "O": 66.61, "Te": 23.04}, "how_its_cells_were_made": "The learned potential PET-MAD-S 1.6 cooled 6 melts of about 98 atoms (starting temperature 2700 to 3200 K) at 60 to 70 K/ps, with its pressure corrected to DFT's, to 45% of their starting temperature, and then to 300 K in a few ps. VASP, in r²SCAN+rVV10 without spin, then relaxed each glass's atoms and volume at 0 K. Springs kept the hot anions from pairing. So fast a quench leaves more disorder than a real glass has, and the composition may really crystallise or unmix.", "cell": "Number 2 of 6. One cell's values scatter about the glass's.", "atoms_in_the_cell": {"Bi": 5, "Nb": 5, "O": 66, "Te": 23}, "structure": {"method": "A learned potential's quench, last relaxed in r²SCAN+rVV10 by our DFT code.", "cubic_cell_side_angstrom": 11.587, "positions_angstrom": {"Bi": [[9.91, 0.95, 6.49], [6.32, 3.32, 5.18], [1.85, 6.09, 3.29], [4.8, 5.44, 8.41], [3.68, 9.85, 2.5]], "Nb": [[1.62, 10.57, 9.86], [11.19, 3.38, 4.1], [0.46, 5.65, 9.56], [7.81, 6.64, 6.72], [6.82, 3.55, 1.8]], "O": [[8.64, 5.1, 7.68], [11.39, 10.09, 11.03], [0.57, 0.5, 8.88], [5.35, 10.03, 1.13], [9.78, 3.61, 2.62], [10.64, 5.87, 1.49], [7.07, 2.02, 3.48], [4.26, 3.44, 7.29], [0.67, 3.7, 2.2], [0.04, 10.52, 2.56], [7.85, 1.4, 6.94], [9.99, 2.41, 8.38], [5.2, 3.24, 1.14], [2.11, 0.63, 11.0], [5.13, 7.84, 9.16], [0.94, 9.56, 8.51], [6.87, 3.31, 8.75], [0.03, 1.44, 3.73], [4.72, 9.66, 7.16], [5.26, 6.84, 1.8], [7.86, 2.33, 0.96], [9.3, 8.98, 1.03], [9.82, 10.33, 7.3], [9.72, 0.55, 10.03], [9.45, 2.46, 4.77], [7.05, 10.32, 7.88], [7.53, 7.92, 2.74], [4.87, 5.76, 11.11], [7.37, 5.23, 0.88], [1.94, 2.24, 6.71], [4.16, 0.86, 6.07], [11.21, 3.43, 6.11], [8.72, 6.37, 5.21], [6.17, 5.72, 6.7], [4.47, 2.86, 4.21], [7.18, 5.9, 9.82], [4.92, 0.71, 11.05], [6.64, 4.58, 3.55], [1.5, 3.81, 4.53], [3.84, 6.14, 3.92], [0.83, 6.73, 7.97], [5.47, 0.99, 8.21], [3.37, 6.33, 7.04], [2.58, 5.91, 9.93], [8.72, 11.55, 4.82], [6.89, 8.31, 5.92], [4.86, 8.78, 3.87], [8.58, 7.86, 7.98], [0.75, 4.03, 8.57], [7.69, 11.0, 2.34], [3.53, 2.93, 10.01], [2.22, 10.57, 4.47], [11.08, 1.27, 0.96], [10.21, 5.55, 9.77], [10.23, 7.78, 3.32], [0.29, 7.43, 10.55], [10.93, 5.37, 4.18], [2.11, 9.33, 11.44], [8.91, 9.61, 10.02], [2.35, 6.62, 1.15], [4.39, 0.18, 3.32], [7.33, 11.15, 11.2], [1.6, 7.99, 5.69], [3.36, 10.3, 9.26], [1.55, 8.29, 3.12], [0.85, 4.69, 11.3]], "Te": [[5.26, 9.68, 9.09], [8.77, 1.15, 3.36], [3.64, 1.76, 7.83], [3.51, 1.84, 11.53], [1.36, 4.03, 6.58], [3.36, 1.36, 4.41], [8.44, 4.52, 9.45], [2.32, 7.83, 7.46], [0.79, 9.4, 4.44], [0.74, 0.64, 2.14], [10.86, 4.04, 0.97], [9.45, 6.06, 3.2], [6.32, 10.07, 6.17], [0.48, 8.52, 0.44], [2.96, 5.2, 0.04], [6.4, 6.68, 0.14], [7.22, 1.43, 8.72], [11.12, 1.82, 9.74], [9.33, 10.82, 11.47], [6.24, 0.1, 1.07], [10.01, 8.99, 8.55], [8.84, 9.23, 2.86], [5.53, 6.99, 3.68]]}}, "density": {"method": "The volume that VASP's r²SCAN+rVV10 gave after the learned potential's quench.", "known_error": "It was 4% from the measured density (root mean square) in 45 oxide glasses and dense films.", "g_per_cm3": 5.87}, "thermal_conductivity": {"method": "Calculated by the harmonic theory of Allen and Feldman, in r²SCAN+rVV10 without spin, by our plane-wave PAW DFT code. That relaxed the cell's atoms again at its volume, to 0.003 eV/Å, and found its force constants by perturbation theory, at 500 eV and Γ. They were interpolated to 4×4×4 wavevectors, with the long-ranged forces of the Born charges. A mode's diffusivity sums its couplings to the others by the heat flux, and we gave that sum's delta function a Gaussian's standard deviation of 0.9 meV, which is four spacings of the lower half of the modes. The modes have Bose–Einstein statistics, and the structure is frozen at every temperature. Anharmonicity, the long free paths of sound waves, any electrons' heat and a film's interfaces are left out.", "known_error": "It usually reads low, and it failed its check on films. For about 55 bulk oxide glasses at room temperature, it gave a median 0.8 of the measured value, and 0.65 to 1.1 for eight in ten. About a quarter of those were measured as diffusivities, which we multiplied by our own heat capacities. For 19 oxide and nitride films the median was 0.8 too, but that range was 0.5 to 1.6, and it predicted the changes between one laboratory's films no better than assuming none. In–Zn and In–Ga–Zn oxides read 0.45 to 0.75, and no oxide of Hf or Zr could be checked. Other temperatures are nearly unchecked, and the cold values can be much lower still, as Si₃N₄'s was at 100 K.", "at_300_k_w_per_m_k": 0.508, "along_x_y_and_z_at_300_k_w_per_m_k": [0.506, 0.528, 0.49], "by_temperature_w_per_m_k": {"100 K": 0.294, "150 K": 0.377, "200 K": 0.435, "250 K": 0.477, "300 K": 0.508, "400 K": 0.547, "500 K": 0.57, "600 K": 0.583}}, "dielectric_response": {"method": "Perturbation theory in r²SCAN+rVV10 by our DFT code, on a shifted 2×2×2 mesh, with the ions' part from the harmonic modes at Γ. One soft mode can dominate that part in a cell.", "known_error": "These weren't themselves checked against measurements. In 356 oxide cells both constants were a median 2% above those of a method in VASP, whose static constant erred by about 25% against measured oxides. That one was 1.6 to 1.8 times too high for five of nine films with much La or Zr, and only 0.4 to 0.6 of the four highest measured constants, those of Nb₂O₅, SrTa₂O₆, LaLuO₃ and a bismuth borate.", "electronic_dielectric_constant": 4.71, "static_dielectric_constant": 25.1, "mean_born_charges_e": {"Bi": 4.3, "Nb": 5.97, "O": -2.31, "Te": 4.39}}, "run_times": ["r²SCAN+rVV10 relaxation, perturbation theory with a field and Allen–Feldman sums in our DFT code (99 atoms): 715 s on 16 vCPUs (AMD EPYC)."]}